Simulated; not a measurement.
{"formula": "Ta2RhB2", "space_group": "P4/mbm", "property": "Bader charges", "method": {"name": "r²SCAN, with Bader's analysis of the density", "program": "our DFT code", "known_error": "In our tests on over 100 crystals, our DFT code's and VASP's mean charges of an element differed by 0.01 e in the median, and by about 0.3 e at most, in perchlorates, where our DFT code's match a calculation with all the electrons."}, "notes": ["A Bader charge is not an oxidation state: in a salt it's usually smaller, and in an alloy it also counts how the atoms share the space.", "Our own script averages the atoms' charges, and gives any maximum of the density on a bond between two like atoms of a non-metal or metalloid to those atoms.", "Electrons between the atoms, as in an electride, count as an atom's unless the density has a maximum there.", "The values leave out spin–orbit coupling."], "values": {"mean_charges_e": {"Ta": 1.46, "Rh": -0.88, "B": -1.02}, "mean_basin_volumes_Å3": {"Ta": 12.2, "Rh": 15.6, "B": 9.5}}, "structure": {"cell": {"a": 5.77, "c": 3.546}, "sites": [["Ta", "4g", 0.1741, 0.6741, 0], ["Rh", "2b", 0, 0, 0.5], ["B", "4h", 0.3849, 0.8849, 0.5]], "relaxed_in": "r²SCAN", "starting_structure": "a calculated one from the Alexandria database"}, "ground_state": {"method": "r²SCAN", "program": "our DFT code", "energy_above_hull_meV_per_atom": 79, "magnetic_order": "none"}, "run_times": {"this_property": ["Our DFT code, r²SCAN single point with Bader charges (10 atoms, 720 k-points): 57 s on 4 vCPUs (Intel Xeon)."]}}